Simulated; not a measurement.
{"formula": "TaRh2Zn", "space_group": "I4/mmm", "property": "electric field gradients and quadrupole couplings", "method": {"name": "r²SCAN", "program": "dft", "known_error": "In our tests on 74 crystals, 83 quadrupole couplings of various elements lay typically 10% from the measured ones, and within 25% four times in five, though small ones can be far off."}, "notes": ["The gradients are for atoms at rest. Vzz is the tensor's principal value of largest size. A coupling is the size of eQVzz/h, for the isotope's tabulated quadrupole moment Q (Stone, IAEA, INDC(NDS)-0833, 2021).", "Spin–orbit coupling is left out, which can move the gradients at and beside Ta. In our tests it moved some heavy elements' by next to nothing, and Bi's in Bi₂Se₃ by over half."], "caution": "Some of these results are doubtful; see the notes after them.", "structure": {"cell": {"a": 4.097, "c": 6.914}, "sites": [["Ta", "2a", 0, 0, 0], ["Rh", "4d", 0, 0.5, 0.25], ["Zn", "2b", 0, 0, 0.5]], "relaxed_in": "r²SCAN", "starting_structure": "a calculated one from the Open Quantum Materials Database"}, "values": {"sites": {"Ta": {"Vzz_1e21_V_per_m2": -3.51, "asymmetry": 0.0, "isotope": "181Ta", "quadrupole_coupling_size_MHz": 269, "highest_NQR_line_MHz": 57.6}, "Rh": {"Vzz_1e21_V_per_m2": 2.58, "asymmetry": 0.0}, "Zn": {"Vzz_1e21_V_per_m2": -0.58, "asymmetry": 0.0, "Vzz_axis": "along c", "isotope": "67Zn", "quadrupole_coupling_size_MHz": 1.72, "highest_NQR_line_MHz": 0.515}}}, "ground_state": {"method": "r²SCAN", "program": "dft", "energy_above_hull_meV_per_atom": 0, "magnetic_order": "none"}, "notes_on_the_results": {"notes": ["At Ta and Rh, a coarser mesh of k-points may change the gradient by up to a quarter, or by 0.04 × 10²¹ V/m² where it is small."]}, "run_times": {"this_property": ["r²SCAN single point with electric field gradients (4 atoms, 18,000 k-points): 20 s on 16 vCPUs (AMD EPYC).", "r²SCAN single point with electric field gradients (4 atoms, 6,400 k-points): 27 s on 4 vCPUs (AMD EPYC).", "Together these used 7.1 vCPU-minutes."]}}